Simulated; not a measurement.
{"formula": "Ga5P3Se3", "space_group": "Pmm2", "property": "point defect", "of": {"defect": "Se on Ga's site", "site": ["Ga", "2h", 0.5, 0.1632, 0.4969]}, "method": {"name": "r²SCAN supercell at one k-point, searched from several starting structures in PBEsol, corrected for its size, and set against HSE06's band edges", "program": "VASP 6.6.1, with our DFT code for the band edges and the permittivity, and pydefect 0.10.1 for the correction"}, "caution": "Some of these results are doubtful; see the notes after them.", "structure": {"cell": {"a": 3.86, "b": 11.578, "c": 5.509}, "sites": [["Ga", "1a", 0, 0, 0], ["Ga", "2g", 0, 0.3365, 0.0084], ["Ga", "2h", 0.5, 0.1632, 0.4969], ["P", "1c", 0.5, 0, 0.7516], ["P", "2g", 0, 0.1667, 0.2493], ["Se", "1b", 0, 0.5, 0.2591], ["Se", "2h", 0.5, 0.3412, 0.7306]], "relaxed_in": "r²SCAN", "starting_structure": "a calculated one, made by putting other elements into a structure from the Materials Project or the Crystallography Open Database and relaxing it with the learned potential PET-OMat"}, "values": {"host_band_gap_eV": 1.59, "stable_charges": [1, 0, -1, -3], "further_charges_may_be_stable": true, "transition_levels": [{"charges": "+1/0", "above_valence_band_eV": 0.13, "below_conduction_band_eV": 1.46}, {"charges": "0/-1", "above_valence_band_eV": 0.34, "below_conduction_band_eV": 1.25}, {"charges": "-1/-3", "above_valence_band_eV": 1.54, "below_conduction_band_eV": 0.05}], "formation_energy_with_fermi_level_at_valence_band_top_eV": {"+1": 2.82, "0": 2.96, "-1": 3.3, "-2": 4.89, "-3": 6.39}, "formation_energy_with_fermi_level_in_mid_gap_eV": 2.5, "growth_for_these_energies": {"favours_the_defect": "most", "chemical_potentials_from_elements_at_0_K_eV": {"Se": -0.47, "Ga": -1.05}, "in_equilibrium_with": ["the phases into which the crystal would decompose, in its place", "elemental P", "solid GaP from the Materials Project", "solid Ga₂Se₃ from the Materials Project"]}, "opposite_growth": {"chemical_potentials_from_elements_at_0_K_eV": {"Se": -0.73, "Ga": -0.66}, "in_equilibrium_with": ["the phases into which the crystal would decompose, in its place", "solid Ga₂Se₃ from the Materials Project", "solid Ga₇Se₁₀ (structure by analogy)"], "adds_to_formation_energy_eV": 0.65}, "unpaired_electrons": {"+1": 0, "0": 1, "-1": 0, "-3": 0}, "capture_of_a_carrier": {"charge_before": 0, "captures": "electron", "zero_phonon_line_eV": 1.25, "relaxation_energy_eV": 0.46, "mean_phonon_energy_meV": 23, "huang_rhys_factor": 19.8, "classical_barrier_to_nonradiative_capture_eV": 0.33, "emission_peak_if_radiative_eV": 0.78, "emission_width_at_300_K_eV": 0.38}}, "ground_state": {"method": "r²SCAN", "program": "our DFT code", "energy_above_hull_meV_per_atom": 6, "magnetic_order": "none"}, "notes_on_the_results": {"notes": ["Charges from +3 to −3 were calculated, in a supercell of 55 atoms whose images lie 9.5 Å apart. There, at one mean-value k-point, away from Γ, VASP relaxed 29 defect structures with PBEsol, and then, with r²SCAN, the best at each charge that the defect held. A relaxation stops, often at its first step in the second functional, once it is predicted to gain under 4 meV more in the first or 8 meV in the second, and that gain is counted. One that runs out of steps may have up to 50 meV left. The size correction (after Kumagai and Oba) uses a static permittivity of 10.4 to 11.9 by axis. Of three sites it is on the one that is lowest at a charge of +3, by 0.34 and 0.42 eV in PBEsol. Its other charges were started only there, and on another site its levels may differ.", "Aligned by the mean electrostatic potential, HSE06's valence-band top lies 0.30 eV below r²SCAN's, and its conduction-band bottom 0.23 eV above r²SCAN's, whose gap is 1.06 eV with the supercell's settings. Unless it is said below, a deep level stays put while those edges move, so its depth changes by that edge's shift.", "The level (−1/−3) takes more than one electron at once, but there the charge −2 lies 0.05 eV higher, so near that a negative U isn't shown.", "At a charge of +1, it has 3 P at 2.44 to 2.49 Å and 1 Se at 2.85 Å, where Ga had 3 P at 2.36 Å and 1 Se at 2.43 Å. At a charge of 0, with one unpaired electron and 71% of the atoms' spin on two Se and two P, it has 3 P at 2.47 Å and 1 Se at 3.07 Å, where Ga had 3 P at 2.36 Å and 1 Se at 2.43 Å, and lies 0.3 Å off the site. At a charge of −1, it has 3 P at 2.42 to 2.50 Å, where Ga had 3 P at 2.36 Å and 1 Se at 2.43 Å (of which 1 Se is now 3.25 Å away), and lies 0.7 Å off the site. At a charge of −3, it has 2 P at 2.35 to 2.61 Å and 1 Ga at 2.53 Å, where Ga had 3 P at 2.36 Å and 1 Se at 2.43 Å (of which 1 P is now 3.27 Å away and 1 Se is now 3.27 Å away), and lies 1.3 Å off the site, and one P atom has moved 1.0 Å away from the defect's site.", "These energies put the crystal 6 meV per atom above its competing phases of other formulas, which is within the functional's error, so it is taken as level with them, which narrows the chemical potentials' range or fixes them.", "At a charge of 0 the defect can capture an electron from the conduction-band bottom, which frees 1.25 eV. The atoms then move, by 4.0 amu^½ Å in mass-weighted distance, and give 0.46 eV to phonons, so the emission peaks at 0.78 eV. Of that relaxation, 0.04 eV is the correction for the cell's size, mostly for the ions' polarisation beyond it. The motion and its forces are only those within the cell. By the forces that set off that motion, the phonons' mean energy is 23 meV, and so the Huang–Rhys factor is 20. That makes the band 0.25 eV wide at half its height in the cold, and 0.38 eV at 300 K. The two states' parabolas cross 0.33 eV up, which is the classical barrier to capture without light. Any error in HSE06's gap passes into these energies. Stiff modes rule the phonons' mean energy, so the Huang–Rhys factor is a lower bound. In our tests in GaN, this method's emission peaks were 0.15 to 0.9 eV too low.", "That near the conduction-band bottom, and at so high a charge, (−1/−3) may not lie in the gap at all, given the error of the correction for the cell's size.", "A separate search, for the crystal's doping limits, found this defect lower, with a formation energy at the valence-band top of 2.54 eV at a charge of +1, though perhaps on another site. So a stable charge or a level may be missing or wrong here.", "These numbers aren't settled, and are only for information. With the Fermi level at the valence-band top, the formation energy came out at 3.71 eV at a charge of +3.", "The level (+1/0) lies inside r²SCAN's own valence band, and would leave the gap if it moved with that edge to HSE06's. The level (−1/−3) lies inside r²SCAN's own conduction band, and would leave the gap if it moved with that edge to HSE06's. The charge 0 is stable by only 0.11 eV, which is within this method's error, so it may not be stable at all. Only the nearest neighbours are listed, so longer bonds may be left out.", "The remaining notes are on the crystal's structure and ground state.", "At its size, the gap in r²SCAN is typically 20 to 40% too narrow, by our tests, and can be under half the real one."], "on_the_method": {"known_error": "This sort of defect wasn't checked systematically, but donors' levels deeper than 0.1 eV were 0.4 eV from measured ones on average, and anion vacancies' 0.6 eV; formation energies were 0.5 eV off for Schottky and Frenkel pairs, nearly all in halides, and a like calculation of neutral oxygen vacancies was 0.8 eV off."}}, "run_times": {"this_property": ["Our DFT code, r²SCAN single point (11 atoms, 32 k-points): 10 s on 4 vCPUs (AMD EPYC).", "Our DFT code, HSE06 single point with band energies (11 atoms, 64 k-points, bands at 4 k-points): 1.8 min on 16 vCPUs (AMD EPYC).", "Our DFT code, r²SCAN single point with band energies (11 atoms, 72 k-points, bands at 4 k-points): 13 s on 4 vCPUs (AMD EPYC).", "Our DFT code, r²SCAN DFPT Γ-point phonons, permittivity and Born charges with their ground state (11 atoms, 100 k-points, 384-point k-mesh for the density and further k-points of its own for the field's response): 87 s on 16 vCPUs (AMD EPYC).", "pydefect, finite-size charge corrections, 40 runs: 2 to 4 s each on 4 vCPUs (AMD EPYC), summing to 93 s.", "Its runs, timed or not, include those on the perfect crystal, and any on an element, but not those behind its hull of competing phases."]}}